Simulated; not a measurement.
{"formula": "DyZnGa", "space_group": "P6_3/mmc", "property": "electric field gradients and quadrupole couplings", "method": {"name": "r²SCAN", "program": "our DFT code", "known_error": "In our tests on 74 crystals, 83 quadrupole couplings of various elements lay typically 10% from the measured ones, and within 25% four times in five, though small ones can be far off."}, "notes": ["The gradients are for atoms at rest. Vzz is the tensor's principal value of largest size. A coupling is the size of eQVzz/h, for the isotope's tabulated quadrupole moment Q (Stone, IAEA, INDC(NDS)-0833, 2021).", "In our tests on five metals of lanthanides with 4f in the core, each relaxed in both codes, our DFT code's and VASP's gradients at atoms other than the lanthanide and Pt differed by up to a quarter, and small ones and their asymmetries by more.", "Any hyperfine field from the 4f moments of Dy is left out.", "The remaining notes are on the crystal's structure and ground state.", "A real form can lie above another if it is made at high pressure or temperature. DFT can also misrank two forms, as r²SCAN puts rutile above anatase, and hcp Co above bcc.", "Dy is calculated as trivalent, with its 4f electrons held in the core, so their moment and levels are left out. Its PAW file is pslibrary's, regenerated with an added f projector that was set by agreement with VASP."], "caution": "Some of these results are doubtful; see the notes after them.", "structure": {"cell": {"a": 4.341, "c": 7.301}, "sites": [["Dy", "2a", 0, 0, 0], ["Zn", "2c", "1/3", "2/3", 0.25], ["Ga", "2d", "1/3", "2/3", 0.75]], "relaxed_in": "r²SCAN", "starting_structure": "a calculated one from the Materials Project"}, "values": {"sites": {"Dy": {"Vzz_1e21_V_per_m2": null}, "Zn": {"Vzz_1e21_V_per_m2": 7.36, "asymmetry": 0.0, "isotope": "67Zn", "quadrupole_coupling_size_MHz": 21.7, "highest_NQR_line_MHz": 6.51}, "Ga": {"Vzz_1e21_V_per_m2": 4.28, "asymmetry": 0.0, "Vzz_axis": "along c", "isotope": "69Ga", "quadrupole_coupling_size_MHz": 17.7, "highest_NQR_line_MHz": 8.84}}}, "ground_state": {"method": "r²SCAN", "program": "our DFT code", "energy_above_hull_meV_per_atom": 29, "magnetic_order_without_4f_moments": "none"}, "notes_on_the_results": {"notes": ["In 10²¹ V/m², Vzz comes out as −4.43 (asymmetry 0.00) at Dy. That isn't given as a value, since the 4f electrons are frozen as a round shell, which leaves out their own gradient.", "By Löwdin's projections, Ga's p orbital along the axis of Vzz holds 0.99 electrons, and the two across it 1.03 each on average. These counts move charge from anions to cations, so they compare only between sites with like neighbours, and to about 0.03 electron. In our tests an imbalance of under 0.2 electron followed the gradient poorly.", "At Zn, a coarser mesh of k-points may change the gradient by up to a quarter, or by 0.04 × 10²¹ V/m² where it is small.", "The remaining notes are on the crystal's structure and ground state.", "The crystal lies 29 meV per atom above another structure of this formula, one built by analogy with a form of ErZnGa, in space group P6_3mc."]}, "run_times": {"this_property": ["Our DFT code, r²SCAN single point with electric field gradients, 2 runs (6 atoms): 14 s (2,025 k-points) and 27 s (3,971 k-points) on 4 vCPUs (AMD EPYC).", "Our DFT code, r²SCAN single point (6 atoms, 1,008 k-points): 14 s on 4 vCPUs (AMD EPYC).", "Together these used 3.7 vCPU-minutes."]}}